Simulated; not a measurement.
{"formula": "TlTmSe2", "space_group": "R-3m", "property": "surface energy and band edges", "of": {"face": "(1 0 -1 4)", "termination": "Se, with TlTm at 0.19 Å beneath it as cut"}, "method": {"name": "r²SCAN+rVV10 on a slab, with HSE06 for the band edges that are marked so", "program": "our DFT code", "known_error": "In our tests on ten faces, ionisation energies were on average 0.4 eV off in HSE06 and 0.8 in r²SCAN, and up to 1.1 and 1.7 too low (MgO), and seven faces' affinities 0.3 and 0.4 eV off on average, and up to 0.9 and 1.2; the surface energy is untested."}, "notes": ["The cut breaks 5.4 Tl–Se (3.28 Å) and 5.4 Tm–Se (2.82 Å) bonds per nm², for the two new faces together.", "The band edges leave out the 4f levels of Tm, which may really lie in the gap and set the ionisation energy or the affinity.", "The slab is bare and stoichiometric. A learned potential (PET-OMat) chose its cut and starting positions, from which r²SCAN+rVV10 relaxed it, with its middle held. A reconstruction may have been missed.", "The remaining notes are on the crystal's structure and ground state.", "Tm is calculated as trivalent, with its 4f electrons held in the core, so their moment and levels are left out. Its PAW file is pslibrary's, regenerated with an added f projector that was set by agreement with VASP.", "Tm's empty 4f level may really lie below the conduction band, and narrow the gap.", "The gap in r²SCAN+rVV10 is typically 20 to 30% too narrow, by our tests.", "With spin–orbit coupling a gap in r²SCAN+rVV10 is usually too narrow, so it needn't be nearer the real one than the gap without.", "The ground state's values with spin–orbit coupling are our DFT code's without it, plus the changes that VASP finds in r²SCAN, since our DFT code can't add it with our PAW files that hold 4f electrons in the core."], "caution": "The crystal's structure or ground state is in some doubt; see the notes after the results.", "values": {"surface_energy_J_per_m2": 0.52, "ionisation_energy_eV": 4.19, "electron_affinity_eV": 2.86, "ionisation_energy_hse06_eV": 4.24, "electron_affinity_hse06_eV": 2.67, "gap_at_face_eV": 1.33, "tensile_surface_stress_averaged_over_directions_N_per_m": 0.5, "outer_atoms_move_out_from_slab_middle_A": {"Se": -0.03}}, "structure": {"cell": {"a": 4.073, "c": 23.109}, "sites": [["Tl", "3a", 0, 0, 0], ["Tm", "3b", 0, 0, 0.5], ["Se", "6c", 0, 0, 0.2342]], "relaxed_in": "r²SCAN+rVV10", "starting_structure": "a calculated one from the Materials Project", "slab": {"atoms": 28, "thickness_A": 21.1, "surface_cell": {"a": 4.07, "b": 9.03, "gamma": 90.0}}}, "ground_state": {"method": "r²SCAN+rVV10", "program": "our DFT code", "energy_above_hull_meV_per_atom": 0, "magnetic_order_without_4f_moments": "none"}, "notes_on_the_results": {"notes": ["The values leave out spin–orbit coupling, which takes the crystal's gap from 1.33 to 1.19 eV, and can move both band edges.", "The remaining notes are on the crystal's structure and ground state.", "The ground state's band edges weren't searched for again with spin–orbit coupling, so its gap with that may be too wide."]}, "run_times": {"this_property": ["The learned potential PET-OMat, first guess at the structure, which DFT may not use (4 atoms): 12 s on 4 vCPUs (AMD EPYC).", "The learned potential PET-OMat, screening and relaxations of candidate slabs, 3 runs (at most 128 atoms): from 23 s (1 face) to 2.0 min (13 faces) on 16 vCPUs (AMD EPYC), summing to 3.3 min.", "Our DFT code, r²SCAN+rVV10 relaxation in a fixed cell, 6 runs (cell with vacuum): from 18 s (24 atoms, 12 k-points, 4 steps) to 98 s (80 atoms, 4 k-points, 6 steps) on 16 vCPUs (Intel Xeon), summing to 4.4 min.", "Our DFT code, r²SCAN+rVV10 single point, 7 runs: from 11 s (4 atoms, 120 k-points) to 43 s (20 atoms, 15 k-points, cell with vacuum) on 4 vCPUs (Intel Xeon), summing to 2.9 min.", "Our DFT code, r²SCAN+rVV10 single point, 5 runs (cell with vacuum): from 11 s (28 atoms, 15 k-points) to 2.0 min (80 atoms, 6 k-points) on 16 vCPUs (Intel Xeon), summing to 3.7 min.", "Our DFT code, r²SCAN+rVV10 single point with band energies, 3 runs (cell with vacuum): from 29 s (28 atoms, 15 k-points, bands at 21 k-points) to 4.8 min (80 atoms, 6 k-points, bands at 17 k-points) on 16 vCPUs (Intel Xeon), summing to 6.1 min.", "Our DFT code, r²SCAN+rVV10 single point with band energies, 2 runs (4 atoms, bands at 1 k-point): 7 s (64 k-points) and 8 s (196 k-points) on 4 vCPUs (Intel Xeon).", "Our DFT code, HSE06 single point with band energies (4 atoms, 196 k-points, bands at 4 k-points): 58 s on 16 vCPUs (Intel Xeon).", "Our DFT code, HSE06 single point, 2 runs (6 k-points, cell with vacuum): 3.7 min (16 atoms) and 5.0 min (20 atoms) on 16 vCPUs (Intel Xeon).", "Our DFT code, HSE06 single point, unfinished (56 atoms, 4 k-points, cell with vacuum): 5.0 h on 32 vCPUs (Intel Xeon).", "Together these used 168 vCPU-hours.", "These runs were for 3 cuts of its faces together."]}}